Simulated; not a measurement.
{"formula": "Ba5TaN5", "space_group": "Pbcm", "property": "electric field gradients and quadrupole couplings", "method": {"name": "r²SCAN", "program": "dft", "known_error": "In our tests on 74 crystals, 83 quadrupole couplings of various elements lay typically 10% from the measured ones, and within 25% four times in five, though small ones can be far off."}, "notes": ["The gradients are for atoms at rest. Vzz is the tensor's principal value of largest size. A coupling is the size of eQVzz/h, for the isotope's tabulated quadrupole moment Q (Stone, IAEA, INDC(NDS)-0833, 2021). A site's number counts its element's sites in the structure's order.", "Spin–orbit coupling is left out, which can move the gradients at and beside Ta. In our tests it moved some heavy elements' by next to nothing, and Bi's in Bi₂Se₃ by over half.", "The remaining notes are on the crystal's structure and ground state.", "The gap in r²SCAN is typically 20 to 30% too narrow, by our tests."], "structure": {"cell": {"a": 6.751, "b": 18.859, "c": 7.675}, "sites": [["Ba", "4c", 0.0369, 0.25, 0], ["Ba", "4d", 0.1923, 0.0787, 0.25], ["Ba", "4d", 0.5073, 0.7338, 0.25], ["Ba", "8e", 0.2777, 0.5731, 0.0078], ["Ta", "4d", 0.2844, 0.4089, 0.25], ["N", "4d", 0.0217, 0.4549, 0.25], ["N", "4d", 0.1578, 0.6826, 0.25], ["N", "4d", 0.4803, 0.4849, 0.25], ["N", "8e", 0.3454, 0.149, 0.5423]], "relaxed_in": "r²SCAN", "starting_structure": "a guess, made by putting other elements into a known structure and scaling its cell"}, "values": {"sites": {"Ba1": {"Vzz_1e21_V_per_m2": 18.8, "asymmetry": 0.61, "isotope": "137Ba", "quadrupole_coupling_size_MHz": 107, "highest_NQR_line_MHz": 56.7}, "Ba2": {"Vzz_1e21_V_per_m2": -6.2, "asymmetry": 0.63, "isotope": "137Ba", "quadrupole_coupling_size_MHz": 35.4, "highest_NQR_line_MHz": 18.8}, "Ba3": {"Vzz_1e21_V_per_m2": 18.4, "asymmetry": 0.74, "isotope": "137Ba", "quadrupole_coupling_size_MHz": 105, "highest_NQR_line_MHz": 57.0}, "Ba4": {"Vzz_1e21_V_per_m2": 11.2, "asymmetry": 0.34, "isotope": "137Ba", "quadrupole_coupling_size_MHz": 64.2, "highest_NQR_line_MHz": 32.7}, "Ta": {"Vzz_1e21_V_per_m2": -14.0, "asymmetry": 0.71, "isotope": "181Ta", "quadrupole_coupling_size_MHz": 1074, "highest_NQR_line_MHz": 218}, "N1": {"Vzz_1e21_V_per_m2": -3.52, "asymmetry": 0.25, "Vzz_axis": "towards a neighbouring Ta", "isotope": "14N", "quadrupole_coupling_size_MHz": 1.74, "highest_NQR_line_MHz": 1.41}, "N2": {"Vzz_1e21_V_per_m2": 1.54, "asymmetry": 0.72, "Vzz_axis": "at 60° to its shortest bond (to Ba)", "isotope": "14N", "quadrupole_coupling_size_MHz": 0.762, "highest_NQR_line_MHz": 0.709}, "N3": {"Vzz_1e21_V_per_m2": -1.54, "asymmetry": 0.05, "Vzz_axis": "towards a neighbouring Ta", "isotope": "14N", "quadrupole_coupling_size_MHz": 0.763, "highest_NQR_line_MHz": 0.581}, "N4": {"Vzz_1e21_V_per_m2": -2.07, "asymmetry": 0.39, "Vzz_axis": "at 13° to its shortest bond (to Ta)", "isotope": "14N", "quadrupole_coupling_size_MHz": 1.02, "highest_NQR_line_MHz": 0.866}}}, "ground_state": {"method": "r²SCAN", "program": "dft", "energy_above_hull_meV_per_atom": 0, "magnetic_order": "none"}, "notes_on_the_results": {"notes": ["By Löwdin's projections, N1's p orbital along the axis of Vzz holds 1.43 electrons, and the two across it 1.38 each on average; N3's p orbital along the axis of Vzz holds 1.40 electrons, and the two across it 1.38 each on average; N4's p orbital along the axis of Vzz holds 1.42 electrons, and the two across it 1.38 each on average. These counts move charge from anions to cations, so they compare only between sites with like neighbours, and to about 0.03 electron. In our tests an imbalance of under 0.2 electron followed the gradient poorly."]}, "run_times": {"this_property": ["r²SCAN single point with electric field gradients (44 atoms, 40 k-points): 25 s on 16 vCPUs (AMD EPYC).", "r²SCAN single point (44 atoms, 40 k-points): 34 s on 16 vCPUs (AMD EPYC).", "Together these used 16 vCPU-minutes."]}}